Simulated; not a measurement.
{"formula": "Na4LiReO6", "space_group": "C2/m", "property": "refractive index and optical absorption", "method": {"name": "r²SCAN by independent particles, moved to HSE06's gap, without excitons, local fields, phonons or spin–orbit coupling", "program": "dft", "known_error": "In our tests on 54 crystals with direct gaps over 1.2 eV, it missed the refractive index measured below the gap by 3% on average, while Abbe numbers were about a quarter too high, and absorption near the edge was often only half the measured."}, "notes": ["If p, d or f levels of Re form a band edge, spin–orbit coupling mixes them, which can brighten a weak or forbidden transition, though not one that parity forbids, and can shrink the spread between polarisations.", "The onsets share the error of HSE06's gap. In our tests on 25 oxides of early transition metals to which it gave 2 to 4 eV, HSE06 missed the measured gap, mostly an edge of absorption, by 0.4 eV on average, and was usually too wide.", "Coordinates of k are in the reciprocal axes of the conventional cell.", "The remaining notes are on the crystal's structure and ground state.", "The gap in r²SCAN is typically 20 to 30% too narrow, by our tests."], "caution": "Some of these results are doubtful; see the notes after them.", "values": {"refractive_index_at_long_wavelengths": 2.01, "electronic_permittivity": 4.04, "refractive_index_at_589_nm": 2.1, "refractive_index_at_589_nm_by_polarisation": {"along b": 2.07, "at 56° from a": 2.09, "at 30° from c": 2.15}, "birefringence_at_long_wavelengths": 0.075, "birefringence_at_589_nm": 0.086, "abbe_number": 14, "onset_of_direct_absorption_at_1_per_μm_eV": 3.86, "onset_above_band_gap_eV": 0.27, "onset_of_direct_absorption_at_10_per_μm_eV": 4.2, "direct_absorption_at_589_nm_per_μm": 0, "efficiency_of_an_ideal_solar_cell_0.5_μm_thick_by_direct_absorption_percent": 0.2}, "structure": {"cell": {"a": 5.62, "b": 9.626, "c": 5.554, "beta": 115.5}, "sites": [["Na", "4g", 0, 0.3227, 0], ["Na", "4h", 0, 0.1668, 0.5], ["Li", "2a", 0, 0, 0], ["Re", "2d", 0, 0.5, 0.5], ["O", "4i", 0.3058, 0, 0.6999], ["O", "8j", 0.2284, 0.3626, 0.7301]], "relaxed_in": "r²SCAN", "starting_structure": "a calculated one from the Open Quantum Materials Database"}, "ground_state": {"method": "r²SCAN", "program": "dft", "energy_above_hull_meV_per_atom": 14, "magnetic_order": "none"}, "notes_on_the_results": {"notes": ["Every transition is moved up by 1.01 eV, which makes the least direct gap 3.59 eV, as in HSE06. That is also its band gap, to within 0.02 eV.", "The transition across r²SCAN's least direct gap, at the zone-boundary point k = (0.5, 0.5, −0.5), is forbidden or nearly so: its Kane energy 2|p|²/m is under 0.01 eV. The first transition at that point whose mean Kane energy is 1 eV or more lies 0.76 eV higher.", "Some polarisation reaches 1 per μm at 3.83 eV, and at 3.92 eV all of them do, a spread of 0.09 eV. The first polarisation lies perpendicular to the bc plane and the last at 43° from c, 49° apart.", "Up to 11 eV, the mean ε₂, smoothed by 0.1 eV, has peaks of 9.7 at 4.8 eV, 3.9 at 6.3 eV and 4.3 at 9.5 eV.", "Spin–orbit coupling, which is left out, narrows the least direct gap by 0.07 eV, and may move the onsets by as much."]}, "run_times": {"this_property": ["HSE06 single point with band energies (12 atoms, 4×4×4 k-mesh, bands at 1 k-point): 30 s on 16 vCPUs (Intel Xeon).", "r²SCAN single point with independent-particle optics (12 atoms, 5×5×5 k-mesh, 82 bands, k·p interpolation between the k-points): 40 s on 4 vCPUs (Intel Xeon).", "r²SCAN single point with independent-particle optics (12 atoms, 5×5×5 k-mesh, 1 k-point for the optics, 24 empty bands): 15 s on 4 vCPUs (Intel Xeon).", "Together these used 12 vCPU-minutes."]}}